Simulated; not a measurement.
{"formula": "LiTlTcBr6", "space_group": "P-31c", "property": "orbital make-up of the electronic states", "method": {"name": "r²SCAN+rVV10, with Löwdin's projections of the states", "program": "our DFT code", "known_error": "In our tests on 61 crystals, our DFT code and VASP agreed within 0.05 eV on a centre and 1 point on a share nine times in ten, but another choice of orbitals often changes a share by 10 to 60% of itself, and typically moves a centre by 0.1 eV, or by 0.3 for an early metal's d and 0.7 for a metal's p."}, "notes": ["Our DFT code projects the states on free atoms' orbitals, made orthogonal by Löwdin's method, and our own script averages over energy, so counts and shares are approximate.", "A shell's centre is the mean energy of the middle 80% of its filled states, over all its element's atoms, and its marks are the means around their 10% and 90% points. Its count includes its share of the bonds, so a formally empty shell has one too.", "Energies are from the valence-band top, and states are counted down to −12 eV, or −17 for Tl 6s, Tl 6p and Br 4p. A shell may have gaps between its marks, so its centre is a mean and needn't be a level. Weight in a distant band can pull a mark far out, and the centre too.", "The shares of the highest filled and the lowest empty state are means over any states that are degenerate with them. Those within 0.3 eV can differ, since a flatter band nearby can outweigh that state.", "The rest of the states lies in shells that aren't named, such as most elements' outer s, or in no orbital, as between the atoms. Most metals' empty p shells aren't projected on, so their neighbours' counts and shares take in part of that weight.", "These states are calculated without spin–orbit coupling, which would split Br 4p and Tl 6p.", "The remaining notes are on the crystal's structure and ground state.", "Without a U, the gap in r²SCAN+rVV10 of a compound with moments on an open d shell can be several times too narrow.", "r²SCAN+rVV10 can choose the wrong magnetic order, or give one to a crystal that really has none."], "values": {"filled_shells": {"Tl 6s": {"electrons_per_atom": 1.9, "centre_eV": -3.59, "lower_mark_eV": -5.2, "upper_mark_eV": -0.4}, "Tl 6p": {"electrons_per_atom": 0.8, "centre_eV": null, "lower_mark_eV": null, "upper_mark_eV": -1.2}, "Tc 4d": {"electrons_per_atom": 5.3, "centre_eV": -3.05, "lower_mark_eV": -4.2, "upper_mark_eV": -0.7}, "Br 4p": {"electrons_per_atom": 5.4, "centre_eV": -2.17, "lower_mark_eV": -4.1, "upper_mark_eV": -0.8}}, "shares_within_0.3_eV_of_the_valence_band_top_percent": {"Br 4p": 66, "Tl 6s": 20, "Tc 4d": 12, "Tl 6p": 1, "the rest": 1}, "shares_within_0.3_eV_of_the_conduction_band_bottom_percent": {"Tc 4d": 77, "Br 4p": 19, "Tl 6p": 2, "the rest": 2}, "shares_of_the_highest_filled_state_percent": {"Br 4p": 70, "Tl 6s": 29, "the rest": 1}, "shares_of_the_lowest_empty_state_percent": {"Tc 4d": 80, "Br 4p": 14, "Tl 6p": 3, "the rest": 2}}, "structure": {"cell": {"a": 6.786, "c": 13.854}, "sites": [["Li", "2c", "1/3", "2/3", 0.25], ["Tl", "2b", 0, 0, 0], ["Tc", "2d", "2/3", "1/3", 0.25], ["Br", "12i", 0.0189, 0.3791, 0.644]], "relaxed_in": "r²SCAN+rVV10", "starting_structure": "a calculated one from the Alexandria database"}, "ground_state": {"method": "r²SCAN+rVV10", "program": "our DFT code", "energy_above_hull_meV_per_atom": 60, "magnetic_order": "antiferromagnetic"}, "notes_on_the_results": {"notes": ["Part of Tl 6p lies far down, among the s bands, which pull its lower mark down to −14.5 eV, and can pull its centre too, which comes out at −5.00 eV, so neither is given as a value."]}, "run_times": {"this_property": ["Our DFT code, r²SCAN+rVV10 single point with density of states (36 atoms, 36 k-points, 160-point k-mesh for the density of states, spin-polarised): 7.6 min on 16 vCPUs (Intel Xeon)."]}}